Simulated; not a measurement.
{"formula": "Y3Ag2Ga4", "space_group": "C2/m", "property": "Bader charges", "method": {"name": "r²SCAN, with Bader's analysis of the density", "program": "our DFT code", "known_error": "In our tests on over 100 crystals, our DFT code's and VASP's mean charges of an element differed by 0.01 e in the median, and by about 0.3 e at most, in perchlorates, where our DFT code's match a calculation with all the electrons."}, "notes": ["A Bader charge is not an oxidation state: in a salt it's usually smaller, and in an alloy it also counts how the atoms share the space.", "Our own script averages the atoms' charges, and gives any maximum of the density on a bond between two like atoms of a non-metal or metalloid to those atoms.", "Electrons between the atoms, as in an electride, count as an atom's unless the density has a maximum there."], "structure": {"cell": {"a": 10.646, "b": 4.506, "c": 8.488, "beta": 113.02}, "sites": [["Y", "2a", 0, 0, 0], ["Y", "4i", 0.33, 0, 0.3405], ["Ag", "4i", 0.3955, 0, 0.728], ["Ga", "4i", 0.0331, 0, 0.3697], ["Ga", "4i", 0.2584, 0, 0.9247]], "relaxed_in": "r²SCAN", "starting_structure": "a calculated one from the Alexandria database"}, "values": {"mean_charges_e": {"Y": 1.64, "Ag": -1.04, "Ga": -0.71}, "mean_basin_volumes_Å3": {"Y": 16.3, "Ag": 24.9, "Ga": 22.2}}, "ground_state": {"method": "r²SCAN", "program": "our DFT code", "energy_above_hull_meV_per_atom": 24, "magnetic_order": "none"}, "run_times": {"this_property": ["Our DFT code, r²SCAN single point with Bader charges (9 atoms, 480 k-points): 15 s on 16 vCPUs (AMD EPYC)."]}}